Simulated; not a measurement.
{"formula": "SrTiGeO5", "space_group": "P2_1/c", "property": "electric field gradients and quadrupole couplings", "method": {"name": "r²SCAN", "program": "dft", "known_error": "In our tests on 74 crystals, 83 quadrupole couplings of various elements lay typically 10% from the measured ones, and within 25% four times in five, though small ones can be far off."}, "notes": ["The gradients are for atoms at rest. Vzz is the tensor's principal value of largest size. A coupling is the size of eQVzz/h, for the isotope's tabulated quadrupole moment Q (Stone, IAEA, INDC(NDS)-0833, 2021). A site's number counts its element's sites in the structure's order.", "The remaining notes are on the crystal's structure and ground state.", "In a wide-gap oxide of Ti, V, Nb, Ta, Mo or W, the gap in r²SCAN is typically 0 to 15% below the measured edge of absorption, by our tests."], "values": {"sites": {"Sr": {"Vzz_1e21_V_per_m2": 10.2, "asymmetry": 0.09, "isotope": "87Sr", "quadrupole_coupling_size_MHz": 75.2, "highest_NQR_line_MHz": 12.5}, "Ti": {"Vzz_1e21_V_per_m2": -8.44, "asymmetry": 0.21, "Vzz_axis": "towards a neighbouring O", "isotope": "49Ti", "quadrupole_coupling_size_MHz": 50.4, "highest_NQR_line_MHz": 10.7}, "Ge": {"Vzz_1e21_V_per_m2": 1.71, "asymmetry": 0.62, "isotope": "73Ge", "quadrupole_coupling_size_MHz": 8.1, "highest_NQR_line_MHz": 1.31}, "O1": {"Vzz_1e21_V_per_m2": 9.14, "asymmetry": 0.12, "isotope": "17O", "quadrupole_coupling_size_MHz": 5.66, "highest_NQR_line_MHz": 1.69}, "O2": {"Vzz_1e21_V_per_m2": 8.91, "asymmetry": 0.17, "isotope": "17O", "quadrupole_coupling_size_MHz": 5.52, "highest_NQR_line_MHz": 1.65}, "O3": {"Vzz_1e21_V_per_m2": 0.65, "asymmetry": 0.23, "isotope": "17O", "quadrupole_coupling_size_MHz": 0.4, "highest_NQR_line_MHz": 0.119}, "O4": {"Vzz_1e21_V_per_m2": 9.01, "asymmetry": 0.13, "isotope": "17O", "quadrupole_coupling_size_MHz": 5.57, "highest_NQR_line_MHz": 1.67}, "O5": {"Vzz_1e21_V_per_m2": 9.2, "asymmetry": 0.09, "isotope": "17O", "quadrupole_coupling_size_MHz": 5.69, "highest_NQR_line_MHz": 1.7}}}, "structure": {"cell": {"a": 6.801, "b": 9.08, "c": 7.228, "beta": 113.48}, "sites": [["Sr", "4e", 0.2529, 0.0792, 0.2453], ["Ti", "4e", 0.2491, 0.7476, 0.988], ["Ge", "4e", 0.2489, 0.0635, 0.7482], ["O", "4e", 0.0546, 0.1842, 0.5843], ["O", "4e", 0.1499, 0.5457, 0.393], ["O", "4e", 0.2516, 0.6911, 0.7504], ["O", "4e", 0.3461, 0.5439, 0.1008], ["O", "4e", 0.4438, 0.1819, 0.9162]], "relaxed_in": "r²SCAN", "starting_structure": "a calculated one from the Materials Project"}, "ground_state": {"method": "r²SCAN", "program": "dft", "energy_above_hull_meV_per_atom": 0, "magnetic_order": "none"}, "run_times": {"this_property": ["r²SCAN single point with electric field gradients (32 atoms, 100 k-points): 18 s on 16 vCPUs (AMD EPYC)."]}}